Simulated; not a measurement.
{"formula": "EuMo6S8", "space_group": "R-3", "property": "band gap", "method": {"name": "HSE06, without phonons or spin–orbit coupling", "program": "dft", "known_error": "In our tests HSE06 left no gap in two magnets that are measured to have one of about 1 eV or more."}, "notes": ["The calculation keeps the crystal's symmetry, so it could miss a gap that needs orbitals or charges to order, or atoms to pair.", "The remaining notes are on the crystal's structure and ground state.", "r²SCAN puts Eu's filled 4f levels too high, which narrows the gap of a compound of divalent Eu or closes it, and its volume can be 5% too small.", "r²SCAN can choose the wrong magnetic order in a metal."], "caution": "The crystal's structure or ground state is in some doubt; see the notes after the results.", "values": {"band_gap_eV": 0.0}, "structure": {"cell": {"a": 9.221, "c": 11.525}, "sites": [["Eu", "3a", 0, 0, 0], ["Mo", "18f", 0.0152, 0.1729, 0.404], ["S", "6c", 0, 0, 0.2439], ["S", "18f", 0.0057, 0.3764, 0.2507]], "relaxed_in": "r²SCAN", "starting_structure": "a calculated one from the Materials Project"}, "ground_state": {"method": "r²SCAN", "program": "dft", "energy_above_hull_meV_per_atom": 0, "band_gap_eV": 0.0, "magnetic_order": "ferromagnetic", "kind_of_order_is_decided_in_this_method": false}, "notes_on_the_results": {"notes": ["The bands touch, cross or nearly do, so any gap is under 0.05 eV.", "The band edges aren't followed once the gap has closed, so how far the bands overlap or have crossed is unknown.", "It isn't counted as a half-metal in HSE06: the majority spin has a gap of 0.09 eV, but the Fermi level lies at or beyond its lower edge.", "The remaining notes are on the crystal's structure and ground state.", "The magnetic order is undecided, since the lowest states are too close to rank with confidence.", "A distortion to a lower symmetry strains the crystal by up to 0.7% and shifts atoms by up to 0.02 Å, which is averaged out in the structure that is given.", "The ground state's Fermi level lies about 0.5 eV below a gap of about 1.1 eV, with 2 holes between them for every 15 atoms."]}, "run_times": {"this_property": ["HSE06 single point with band energies, 2 runs (15 atoms, 48 k-points, bands at 15 k-points, spin-polarised): 2.0 to 2.1 min each on 16 vCPUs (AMD EPYC).", "PBEsol+U single point, 5 runs (15 atoms, 12 k-points, spin-polarised): 12 to 41 s each on 4 vCPUs (AMD EPYC), summing to 1.8 min.", "PBEsol+U search for the lowest filling of the orbitals (15 atoms, 12 k-points, spin-polarised, light settings): 81 s on 4 vCPUs (AMD EPYC).", "PBEsol+U single point (15 atoms, 12 k-points, spin-polarised): 2.3 min on 4 vCPUs (AMD EPYC).", "Together these used 88 vCPU-minutes."]}}